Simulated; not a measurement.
{"formula": "TiCuGa", "space_group": "Imma", "property": "magnetic ground state among collinear orders", "method": {"name": "r²SCAN", "program": "dft", "known_error": "On metals with no moment on V to Ni or in an f shell in our tests, it told rightly whether a magnet has a net moment or is an antiferromagnet in 4 of 7, gave moments to 7 of 18 that have no magnetic order, and made weak magnets' moments several times too large. Its competing phases and elements may have used any of our builds. Put on one zero, their energies agreed within 0.13 meV per atom in nine of ten, but about one magnetic run in fifty ended in another state."}, "notes": ["The moments are spins alone, and a site's is that within a sphere whose radius is about 0.4 of its atom's shortest bond.", "The polarisation is averaged over about 0.1 eV.", "r²SCAN can give a metal moments that are too large, or that the real one lacks, and can choose the wrong order."], "caution": "Some of these results are doubtful; see the notes after them.", "values": {"magnetic_order": "ferromagnetic", "kind_of_order_is_decided_in_this_method": true, "net_moment_μB_per_formula_unit": 1.3, "magnetisation_T": 0.35, "site_moments_μB": {"Ti": 0.99, "Cu": 0.05}, "spin_polarisation_at_fermi_level_percent": 7, "list_of_orders": [{"order": "parallel spins", "energy_meV_per_magnetic_atom": 0}, {"order": "spins opposed in none of the Ti–Ti pairs at 2.99 Å, half at 3.07 Å and none at 5.04 Å", "energy_meV_per_magnetic_atom": 27}, {"order": "spins opposed in none of the Ti–Ti pairs at 2.99 Å, half at 3.07 Å and all at 5.04 Å", "energy_meV_per_magnetic_atom": 35}, {"order": "spins opposed in half of the Ti–Ti pairs at 2.99 Å, none at 3.07 Å and none at 5.04 Å", "energy_meV_per_magnetic_atom": 49}, {"order": "spins opposed in all of the Ti–Ti pairs at 2.99 Å, none at 3.07 Å and none at 5.04 Å (0.6 μB on Ti)", "energy_meV_per_magnetic_atom": 89}]}, "structure": {"cell": {"a": 4.907, "b": 5.041, "c": 6.909}, "sites": [["Ti", "4e", 0, 0.25, 0.6266], ["Cu", "4c", 0.25, 0.25, 0.25], ["Ga", "4a", 0, 0, 0]], "relaxed_in": "r²SCAN", "starting_structure": "a calculated one from the Alexandria database"}, "ground_state": {"method": "r²SCAN", "program": "dft", "energy_above_hull_meV_per_atom": 0}, "notes_on_the_results": {"notes": ["By their coarse meshes of k-points, the list's energies can be several meV off.", "This is the lowest state found from 12 collinear starts. The list's distances and energies, per Ti, are from rougher runs with fewer k-points, on the structure relaxed from parallel spins. With the two compared states relaxed and with the full k-points, the best other state of short period (spins opposed in none of the pairs at 2.99 Å, half at 3.07 Å and all at 5.04 Å) lies 28 meV per Ti higher. An order that turns over less often, as with two layers up and two down, or unevenly, as with one spin in four, lies closer to parallel spins, at +24 meV per Ti with the full k-points, but isn't counted as the best other state. The list leaves out further states, from +74 up."]}}